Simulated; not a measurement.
{"formula": "Y2Ga2Sn", "space_group": "P4/mbm", "property": "optical response and colour of a metal", "method": {"name": "r²SCAN", "program": "dft", "known_error": "In our tests on 21 metals, its reflectance near 633 nm missed the measured one by 4 percentage points in the median, but by 19 to 28 in copper, TiN and AuAl₂, and in an earlier test by 38 in VN."}, "notes": ["The spectrum is that of independent particles, without local fields or spin–orbit coupling. The free electrons' damping isn't calculated, but taken as 0.1 eV. The transitions between bands are smeared by 0.1 eV, and their lifetimes, which would smooth peaks and dips, are left out.", "A reflectance is a flat surface's at normal incidence, and the colour is that of its mirror reflection in daylight. They and ε are means over polarisations. The film is free-standing and has that mean ε, and the sunlight is AM1.5G. The sphere is far smaller than the wavelength, and a value for a range is a mean over photon energy. The dip is the lowest clear local minimum from 390 to 750 nm, and its place is only rough.", "The lowest plasmon is taken as the first energy at which ε₁ rises through zero with an ε₂ under 2, or under 5 if that zero is sharp. The strongest peak of energy loss can lie far higher. Over 8 eV ε₁ often grazes zero, so the plasmon can be many eV wide, and another zero could have counted. Its energy hasn't been tested against measurement."], "structure": {"cell": {"a": 7.208, "c": 4.395}, "sites": [["Y", "4g", 0.1739, 0.6739, 0], ["Ga", "4h", 0.3777, 0.8777, 0.5], ["Sn", "2b", 0, 0, 0.5]], "relaxed_in": "r²SCAN", "starting_structure": "a calculated one from the Open Quantum Materials Database"}, "values": {"unscreened_plasma_energy_of_free_electrons_eV": 2.99, "least_unscreened_plasma_energy_over_polarisations_eV": 2.8, "polarisation_of_plasmon_and_onset": "none, as they are those of the mean ε", "lowest_plasmon_eV": 14.02, "interband_onset_eV": null, "reflectance_percent": {"450 nm": 56, "550 nm": 55, "633 nm": 55, "650 nm": 54}, "permittivity_at_633_nm": {"ε1": 2.8, "ε2": 25}, "dip_in_reflectance": {"wavelength_nm": 400, "reflectance_percent": 51}, "interband_ε2": {"0.5 eV": 74, "0.75 eV": 47, "1 eV": 36, "1.25 eV": 44, "1.5 eV": 27, "2 eV": 25, "3 eV": 15, "5 eV": 7.3}, "colour_CIELAB": {"L*": 79, "a*": -1, "b*": 0, "C*": 1}, "sunlight_absorbed_by_an_opaque_piece_percent": 41, "daylight_through_a_10_nm_film_percent": 18, "width_of_hyperbolic_range_eV": 0.0, "absorption_of_a_small_sphere_in_water_um2_per_um3": {"400 to 700 nm": 14, "700 to 1350 nm": 4.7}, "mean_interband_ε2_from_800_to_2500_nm": 43}, "ground_state": {"method": "r²SCAN", "program": "dft", "energy_above_hull_meV_per_atom": 50, "magnetic_order": "none"}, "notes_on_the_results": {"notes": ["The free electrons' plasma energy is 2.99 eV (3.1 across c and 2.8 along c). The mean ε₁ first rises through zero at 0.30 eV, but with an ε₂ of 79 that is too damped to count as a plasmon. The lowest zero that is sharp, or has little loss, is the plasmon at 14.02 eV.", "Up to 8 eV, the mean ε₂ of the transitions between bands has a local peak of 76 at 0.5 eV. It is already over 1 at 0.3 eV, the lowest energy that is looked at, so no onset is given. A clear window, in which it stays under 1 just above the plasmon, is looked for only where the plasmon lies under 5 eV.", "At 633 nm, depending on the polarisation, it reflects 58% across c and 49% along c, a contrast of 9 points.", "The absorption of a small sphere of it in water has no strong, clear peak between 0.5 and 5 eV, but rises to 76 μm² per μm³ by 5 eV. The sphere's plasmon needs ε₁ near −3.5 and a small ε₂.", "From 2.80 eV to 4.51 eV, ε₁ is negative for one polarisation and positive for another, and that is the widest of several such stretches. But to count as hyperbolic it has to be larger in size than ε₂ in both, and no such range is 0.05 eV wide. Within that stretch it comes nearest at 3.36 eV, where ε is −8.9 + 16i across c and 5.5 + 10i along c."]}, "run_times": {"this_property": ["r²SCAN single point with independent-particle optics (10 atoms, 250 k-points, 149 bands, k·p interpolation between the k-points): 79 s on 4 vCPUs (AMD EPYC)."]}}